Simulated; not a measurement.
{"material": "amorphous Fe₇₁Co₁₈Nb₁₁", "nominal_atomic_percent": {"Co": 18.0, "Fe": 71.0, "Nb": 11.0}, "how_its_cells_were_made": "The learned potential PET-OMat-S 1.0 cooled 4 melts of about 100 atoms (starting temperature 1600 to 1900 K) at 13 to 130 K/ps, with its pressure corrected to DFT's, to 45% of their starting temperature, and then to 300 K in a few ps. VASP, in r²SCAN at one k-point, with collinear spin from a ferromagnetic start, then relaxed each glass's atoms and volume at 0 K. So fast a quench leaves more disorder than a real glass has, and the composition may really crystallise or unmix.", "cell": "Number 2 of 4. One cell's values scatter about the glass's.", "atoms_in_the_cell": {"Co": 19, "Fe": 73, "Nb": 11}, "structure": {"method": "A learned potential's quench, relaxed in r²SCAN by VASP.", "cubic_cell_side_angstrom": 10.888, "positions_angstrom": {"Co": [[4.85, 0.41, 6.19], [2.98, 9.46, 1.09], [10.87, 1.32, 1.55], [10.22, 5.57, 3.99], [9.02, 0.67, 5.27], [3.36, 6.58, 4.31], [2.32, 8.08, 10.16], [2.37, 1.07, 0.98], [8.66, 4.46, 8.82], [10.15, 2.75, 8.5], [8.31, 6.41, 2.13], [5.34, 10.26, 4.1], [5.4, 9.23, 1.78], [3.24, 8.39, 8.11], [9.28, 9.39, 5.71], [2.03, 5.8, 10.8], [8.94, 10.63, 1.28], [2.76, 10.62, 4.64], [3.77, 2.41, 10.27]], "Fe": [[4.55, 1.88, 4.26], [4.09, 4.34, 3.1], [6.82, 9.4, 5.73], [1.44, 6.58, 8.19], [2.29, 2.41, 3.23], [6.18, 5.32, 2.61], [10.64, 5.71, 1.37], [6.84, 1.26, 4.76], [3.84, 0.19, 2.59], [9.92, 4.76, 6.55], [7.74, 10.01, 3.53], [0.11, 7.42, 10.28], [4.75, 0.2, 0.25], [8.61, 4.08, 2.47], [7.91, 5.5, 4.41], [0.19, 4.95, 9.48], [1.99, 8.29, 6.07], [9.9, 3.5, 0.07], [10.07, 10.14, 3.32], [9.07, 3.24, 4.7], [9.25, 9.21, 10.17], [10.59, 2.07, 6.34], [7.82, 2.19, 9.24], [0.55, 9.12, 8.19], [5.75, 2.51, 6.87], [7.01, 6.16, 8.83], [8.72, 6.75, 10.67], [0.5, 10.42, 5.82], [1.44, 7.71, 1.54], [1.68, 5.25, 3.22], [10.49, 7.46, 6.24], [6.79, 8.28, 9.88], [6.29, 3.68, 4.8], [4.35, 8.69, 5.69], [8.23, 2.52, 6.85], [5.68, 3.7, 9.14], [1.29, 5.83, 5.74], [10.0, 8.26, 1.62], [8.01, 7.04, 6.14], [7.18, 0.4, 7.26], [6.41, 0.57, 2.06], [8.76, 1.5, 3.05], [10.89, 3.43, 2.51], [9.52, 0.25, 7.77], [3.43, 6.45, 6.73], [5.48, 5.93, 5.21], [6.46, 2.95, 2.49], [1.32, 3.65, 7.39], [6.22, 6.79, 0.71], [5.79, 7.35, 7.16], [0.99, 0.92, 8.0], [0.22, 1.37, 4.05], [4.65, 4.49, 0.5], [7.21, 10.8, 10.28], [3.35, 2.2, 7.85], [6.05, 2.22, 0.11], [8.27, 1.96, 0.84], [2.2, 3.87, 1.19], [8.9, 7.84, 3.92], [7.62, 8.7, 1.33], [5.39, 1.17, 8.85], [2.97, 4.39, 9.06], [9.77, 0.9, 10.07], [9.65, 6.62, 8.34], [4.28, 2.34, 1.73], [4.61, 8.73, 10.49], [2.11, 1.68, 5.76], [2.82, 10.49, 7.0], [5.0, 4.81, 7.29], [1.43, 10.37, 2.7], [3.42, 8.72, 3.36], [0.73, 3.65, 4.86], [7.34, 4.79, 6.81]], "Nb": [[8.28, 8.75, 7.96], [2.83, 10.74, 9.49], [4.42, 6.47, 9.46], [0.63, 10.07, 0.11], [7.41, 4.47, 0.23], [1.26, 2.4, 10.05], [3.83, 6.77, 1.63], [5.39, 9.66, 8.16], [0.72, 7.97, 3.93], [3.32, 4.03, 5.49], [6.19, 7.7, 3.61]]}}, "density": {"method": "The volume that VASP's r²SCAN gave after the learned potential's quench.", "known_error": "Against 31 measured amorphous metals it was 3% high on average, and its root-mean-square error in a change was 9%.", "g_per_cm3": 8.0}}